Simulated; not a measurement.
{"formula": "EuBiW2O9", "space_group": "Pnma", "property": "relaxed structure and ground state", "method": {"name": "r²SCAN", "program": "dft", "spin_orbit_shift_from": {"band gap": "r²SCAN+SOC", "formation energy": "r²SCAN+SOC"}, "in_general": "The crystal is relaxed with density functional theory in a plane-wave PAW code, using r²SCAN, a meta-GGA functional, with spin. DFT starts from a learned potential's guess (PET-MAD or PET-OMat) where that lies near the starting structure, and from the starting structure too where the guess goes far. A few collinear magnetic orders are tried wherever a moment survives, and the relaxation keeps the starting symmetry unless such an order lowers it. All this is at 0 K, for perfectly ordered crystals, without zero-point energy, spin–orbit coupling, a Hubbard U or long-range dispersion forces.", "caveats": ["r²SCAN puts Eu's filled 4f levels too high, which narrows the gap of a compound of divalent Eu or closes it, and its volume can be 5% too small. It also binds trivalent Eu too weakly, by about 0.6 eV for each Eu atom beyond its usual error, in our test against measurement.", "The edges weren't searched for, so the gap with spin–orbit coupling may be narrower."]}, "notes": ["r²SCAN puts Eu's filled 4f levels too high, which narrows the gap of a compound of divalent Eu or closes it, and its volume can be 5% too small. It also binds trivalent Eu too weakly, by about 0.6 eV for each Eu atom beyond its usual error, in our test against measurement."], "caution": "Some of these results are doubtful; see the notes after them.", "values": {"volume_Å3_per_atom": 14.09, "density_g_per_cm3": 7.91, "formation_energy_eV_per_atom": -2.372, "cohesive_energy_eV_per_atom": 5.91, "band_gap_eV": 0.35, "least_direct_gap_eV": 0.41, "formation_energy_with_spin_orbit_eV_per_atom": -2.334, "band_gap_with_spin_orbit_eV": 0.41, "magnetic_order": "ferromagnetic", "net_spin_moment_μB_per_formula_unit": 6.0, "largest_atomic_spin_moment_μB": 5.93}, "structure": {"cell": {"a": 32.385, "b": 5.664, "c": 3.994}, "sites": [["Eu", "4c", 0.1671, 0.25, 0.2326], ["Bi", "4c", 0.0274, 0.25, 0.8008], ["W", "4c", 0.2942, 0.25, 0.2965], ["W", "4c", 0.4217, 0.25, 0.7946], ["O", "4c", 0.2404, 0.25, 0.2243], ["O", "4c", 0.298, 0.25, 0.7424], ["O", "4c", 0.4275, 0.25, 0.2406], ["O", "8d", 0.0284, 0.5225, 0.234], ["O", "8d", 0.1117, 0.5036, 0.2334], ["O", "8d", 0.1784, 0.0243, 0.729]], "relaxed_in": "r²SCAN", "starting_structure": "a measured one from the Crystallography Open Database", "before_relaxation": {"space_group": "Pnma", "cell": {"a": 32.295, "b": 5.652, "c": 3.985}, "sites": [["Eu", "4c", 0.1667, 0.25, 0.2364], ["Bi", "4c", 0.0276, 0.25, 0.794], ["W", "4c", 0.294, 0.25, 0.3002], ["W", "4c", 0.422, 0.25, 0.7976], ["O", "4c", 0.2414, 0.25, 0.226], ["O", "4c", 0.2984, 0.25, 0.742], ["O", "4c", 0.4269, 0.25, 0.243], ["O", "8d", 0.0281, 0.5237, 0.2357], ["O", "8d", 0.1114, 0.5047, 0.2329], ["O", "8d", 0.1788, 0.0254, 0.7294]]}}, "measured": ["The calculation began from the structure of COD 7016236 (Li et al., Dalton Transactions, 2011, doi:10.1039/c1dt10460h)."], "notes_on_the_results": {"notes": ["Relaxed EuBiW₂O₉: space group Pnma, 52 atoms in the primitive cell, 14.09 Å³ per atom, 7.91 g/cm³", "Neighbours: Eu has 7 O at 2.30 to 2.41 Å [2 more O at 3.05 Å]. Bi has 6 O (2 at 2.22, 2 at 2.32 and 2 at 2.74 Å) [2 more O at 3.20 Å]. W1 has 5 O (4 at 1.77 to 1.81 and 1 at 2.22 Å) [WO₅ trigonal bipyramid]. W2 has 6 O (3 at 1.78 to 1.79 and 3 at 2.08 to 2.22 Å) [WO₆ octahedron, uneven bonds, angles 77 to 103°]. O1 and O5 have 1 W at 1.77 to 1.78 Å and 1 Eu at 2.30 to 2.37 Å. O2 and O3 have 2 W (1 at 1.79 and 1 at 2.22 Å) (169 to 173° apart). O4 has 1 W at 2.08 Å and 3 Bi (1 at 2.22, 1 at 2.32 and 1 at 2.74 Å). O6 has 1 W at 1.81 Å and 2 Eu at 2.39 and 2.41 Å. The shortest Bi–W distance is 3.44 Å, Eu–W 3.55 Å, Bi–Bi 3.70 Å, Eu–Eu 3.99 Å and W–W 3.99 Å.", "DFT ends in this structure both from the starting structure and from a learned potential's guess.", "Formation energy: −2.372 eV per atom, from distorted bcc Eu (space group Cmme, antiferromagnetic in r²SCAN), rhombohedral Bi (space group R-3m), bcc W (space group Im-3m) and O₂ molecules.", "A moment of about 6 μB marks Eu as trivalent, or nearly so. The real trivalent ion has no moment in its ground state, since its orbital moment, which is left out here, cancels its spin. r²SCAN also puts its one empty majority-spin 4f level at or just above the Fermi level, which closes any real gap or makes it far too narrow.", "Magnetism: undecided, since the lowest states are too close to rank with confidence. One has opposed spins and no net moment, and the results here are for another, which is ferromagnetic, with a net moment of 6.00 μB per formula unit (μ₀M = 0.382 T). The moments within atomic spheres, whose radii are about 0.4 of each atom's shortest bond and so grow with it, are Eu 5.93 μB.", "This is the lowest state found from ten collinear starts. On the structure relaxed from parallel spins, rougher runs with fewer k-points give the states these energies in meV per Eu, by the share of Eu–Eu pairs that are opposed: parallel, 0; none at 3.99 Å, none at 5.66 Å, none at 6.39 Å and all at 11.34 Å, 0.0; none at 3.99 Å, none at 5.66 Å, half at 6.39 Å and half at 11.34 Å, +0.1; none at 3.99 Å, none at 5.66 Å, all at 6.39 Å and none at 11.34 Å, +0.1; all at 3.99 Å, all at 5.66 Å, half at 6.39 Å and half at 11.34 Å, +0.4. With the full k-points, and relaxed only where that promised a gain, the best other state lies within 0.1 meV per Eu of it. The list leaves out further states, from +0.1 up.", "Band gap (r²SCAN): 0.35 eV, indirect, from a point near k = (0.17, 0.37, 0.5) to a point near k = (0, 0.28, 0.06). Both edges belong to the majority spin. The least direct gap within one spin is 0.41 eV, at a point near k = (0.17, 0.3, 0). Here k is in the reciprocal axes of the conventional cell.", "Band gap in r²SCAN, with spin–orbit coupling: 0.41 eV, against 0.35 eV without it. The edges weren't searched for, so the gap with it may be narrower. That change is small, as is the mean one in the direct gaps, so these bands are taken not to be inverted by it.", "Spin moments in μB with the coupling (and without it, on the same k-mesh), started from the ground state's own along c: Eu 5.90 (5.93), net 5.97 (6.00) per formula unit. Orbital moments aren't counted.", "In r²SCAN the coupling raises the formation energy by 0.038 eV per atom, to −2.334."], "on_the_method": {"caveats": ["A moment of about 6 μB marks Eu as trivalent, or nearly so. The real trivalent ion has no moment in its ground state, since its orbital moment, which is left out here, cancels its spin. r²SCAN also puts its one empty majority-spin 4f level at or just above the Fermi level, which closes any real gap or makes it far too narrow."]}}, "run_times": {"this_calculation": ["The learned potential PET-OMat, first guess at the structure, which DFT may not use (52 atoms): 15 s on 4 vCPUs (AMD EPYC).", "r²SCAN single point, 22 runs (spin-polarised): from 41 s (52 atoms, 35 k-points, light settings) to 5.1 min (104 atoms, 30 k-points) on 16 vCPUs, summing to 42 min.", "r²SCAN relaxation, 2 runs (52 atoms, spin-polarised): 1.7 min (20 k-points, 8 steps) and 2.2 min (60 k-points, 11 steps) on 16 vCPUs.", "r²SCAN single point with band energies, 2 runs (52 atoms, 60 k-points, spin-polarised): 2.2 min (bands at 24 k-points) and 3.4 min (bands at 71 k-points) on 16 vCPUs (Intel Xeon).", "r²SCAN+SOC single point with band energies (52 atoms, 35 k-points, bands at 22 k-points): 74 min on 16 vCPUs (Intel Xeon).", "Together these used 33 vCPU-hours."]}}